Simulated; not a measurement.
{"formula": "ZnCrRhO4", "space_group": "Imma", "property": "relaxed structure and formation energy", "method": {"name": "r²SCAN+U (U = 1 eV on Cr)", "program": "dft", "known_error": "On oxides and halides with a U in our tests, it missed measured formation enthalpies by 0.03 eV per atom and volumes by 1% on average. Its competing phases and elements may have used any of our builds. Put on one zero, their energies agreed within 0.13 meV per atom in nine of ten, but about one magnetic run in fifty ended in another state."}, "notes": ["A learned potential took the relaxation's first steps, and DFT finished it. No distortion of lower symmetry was looked for, except any that an order of spins or orbitals brings, so the crystal may be unstable against one.", "The hull is built from a list of measured and predicted phases of these elements, in the same method. Most of those were relaxed by a learned potential and then loosely by DFT, which in a few left the potential's cell as it was.", "The energies of the metals with a U, and of O₂, F₂ and Cl₂, each have a shift that is fitted to measured formation enthalpies.", "A label such as O1 counts that element's sites, in the structure's order.", "The formation energy is relative to hcp Zn, Cr's fitted energy, fcc Rh and O₂'s fitted energy.", "Our list of phases has no other structure of this formula, so none was compared.", "Its gap is called direct or indirect in the zone of the magnetic cell, which is twice as large as the crystal's primitive cell and folds its bands.", "In our tests on oxides, the gap in r²SCAN with a U missed measured ones by 0.5 eV on average, and was about as often too wide as too narrow.", "r²SCAN+U can choose the wrong magnetic order, or give one to a crystal that really has none."], "values": {"formation_energy_eV_per_atom": -1.75, "energy_above_hull_meV_per_atom": 0, "band_gap_eV": 1.49, "gap_is_direct": true, "least_direct_gap_eV": 1.49, "density_g_per_cm3": 6.33, "volume_Å3_per_atom": 10.66, "magnetic_order": "antiferromagnetic", "kind_of_order_is_decided_in_this_method": true, "net_moment_μB_per_formula_unit": 0.0, "dimensions_of_bonding": 3, "is_polar": false, "nearest_neighbours_Å": {"Zn–O": 1.97, "Cr–O": 1.99, "Rh–O": 2.04}, "neighbours": {"Zn": "4 O (2 at 1.97 and 2 at 1.98 Å) [ZnO₄ tetrahedron, angles 105 to 115°]", "Cr": "6 O (2 at 1.99 and 4 at 2.00 Å) [CrO₆ octahedron, angles 85 to 95°]", "Rh": "6 O (4 at 2.04 and 2 at 2.06 Å) [RhO₆ octahedron, angles 84 to 96°]", "O1": "1 Zn at 1.97 Å, 2 Cr at 2.00 Å and 1 Rh at 2.06 Å", "O2": "1 Zn at 1.98 Å, 1 Cr at 1.99 Å and 2 Rh at 2.04 Å"}, "shortest_distances_of_other_pairs_Å": {"Cr–Cr": 2.94, "Cr–Rh": 2.97, "Rh–Rh": 3.02, "Zn–Rh": 3.45, "Zn–Cr": 3.51, "Zn–Zn": 3.57}, "lowest_mixture_of_other_formulas": [{"formula": "ZnCr2O4", "space_group": "Fd-3m", "share_of_atoms": 0.5, "formation_energy_eV_per_atom": -2.261, "structure_is_from": "the Materials Project"}, {"formula": "ZnRh2O4", "space_group": "Fd-3m", "share_of_atoms": 0.5, "formation_energy_eV_per_atom": -1.229, "structure_is_from": "the Materials Project"}], "energy_above_that_mixture_meV_per_atom": -5}, "structure": {"cell": {"a": 5.887, "b": 6.036, "c": 8.395}, "sites": [["Zn", "4e", 0, 0.25, 0.6299], ["Cr", "4c", 0.25, 0.25, 0.25], ["Rh", "4a", 0, 0, 0], ["O", "8h", 0, 0.0254, 0.2444], ["O", "8i", 0.2333, 0.25, 0.013]], "relaxed_in": "r²SCAN+U (U = 1 eV on Cr)", "before_relaxation": {"source": "a calculated one from the Alexandria database", "space_group": "Imma", "cell": {"a": 6.016, "b": 6.122, "c": 8.502}, "sites": [["Zn", "4e", 0, 0.25, 0.63], ["Cr", "4c", 0.25, 0.25, 0.25], ["Rh", "4a", 0, 0, 0], ["O", "8h", 0, 0.0266, 0.2445], ["O", "8i", 0.2313, 0.25, 0.0116]]}}, "notes_on_the_results": {"notes": ["Through its 4 O, Zn shares corners with 6 Cr and 6 Rh. Through its 6 O, Cr shares edges with 2 Cr and 4 Rh, and corners with 6 Zn. Through its 6 O, Rh shares edges with 4 Cr and 2 Rh, and corners with 6 Zn.", "Occupations of the d shells' natural orbitals, out of 1 for each spin, with U = 1 eV on Cr: Cr, majority 0.98 × 3, 0.31, 0.30 and minority 0.24 × 2, 0.09 × 3."]}, "run_times": {"relaxation_and_ground_state": ["The learned potential PET-OMat, first guess at the structure, which DFT may not use (14 atoms): 7 s on 4 vCPUs (Intel Xeon).", "r²SCAN+U single point, 7 runs: from 10 s (14 atoms, 4×4×4 k-mesh, light settings) to 24 s (28 atoms, 36 k-points, spin-polarised, light settings) on 4 vCPUs (AMD EPYC), summing to 1.7 min.", "r²SCAN+U single point, 8 runs (spin-polarised): from 9 s (28 atoms, 32 k-points, light settings) to 28 s (28 atoms, 160 k-points) on 16 vCPUs (AMD EPYC), summing to 1.8 min.", "r²SCAN+U relaxation, 2 runs (spin-polarised): 10 s (14 atoms, 4×4×4 k-mesh, 5 steps) and 17 s (28 atoms, 32 k-points, 6 steps) on 16 vCPUs (AMD EPYC).", "r²SCAN+U single point with band energies, 2 runs (28 atoms, 160 k-points, spin-polarised): 36 s (bands at 6 k-points) and 39 s (bands at 80 k-points) on 16 vCPUs (AMD EPYC).", "Together these used 63 vCPU-minutes."]}}